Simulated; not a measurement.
{"formula": "CaMn3V4O12", "space_group": "C2/m", "property": "magnetic moments under pressure", "method": {"name": "r²SCAN+U (U = 1.7 eV on Mn and 1 eV on V), from cells of slightly less and more volume with the shape and atoms relaxed, at 0 K", "program": "dft", "known_error": "In our tests of r²SCAN on three strongly magnetic metals, the net moment's fall with pressure was within 12% of the measured one in two of them, but three times too small in YFe₂, and in 29 crystals whose d ln m/d ln V was 1 or more, another meta-GGA found no magnetic order in half, and typically differed by a factor of two in the rest."}, "notes": ["The remaining notes are on the crystal's structure and ground state.", "r²SCAN+U can choose the wrong magnetic order, or give one to a crystal that really has none.", "With a U, an order of the d orbitals can distort a crystal far more than it really does."], "caution": "The crystal's structure or ground state is in some doubt; see the notes after the results.", "values": {"log_moment_slope_with_log_volume": 0.2, "hydrostatic_bulk_modulus_GPa": 210}, "structure": {"cell": {"a": 10.417, "b": 7.455, "c": 7.36, "beta": 134.71}, "sites": [["Ca", "2a", 0, 0, 0], ["Mn", "2b", 0, 0.5, 0], ["Mn", "2c", 0, 0, 0.5], ["Mn", "2d", 0, 0.5, 0.5], ["V", "4e", 0.25, 0.25, 0], ["V", "4f", 0.25, 0.25, 0.5], ["O", "4i", 0.3083, 0, 0.129], ["O", "4i", 0.3106, 0, 0.4937], ["O", "8j", 0.0026, 0.1786, 0.3067], ["O", "8j", 0.1824, 0.3032, 0.1745]], "relaxed_in": "r²SCAN+U (U = 1.7 eV on Mn and 1 eV on V)", "starting_structure": "a calculated one from the Materials Project"}, "ground_state": {"method": "r²SCAN+U", "program": "dft", "energy_above_hull_meV_per_atom": 25, "magnetic_order": "ferromagnetic", "kind_of_order_is_decided_in_this_method": false}, "notes_on_the_results": {"notes": ["With 2% less and more volume (steps of 0.02 in ln V), and the shape and atoms relaxed, in the same magnetic order, the pressure changes by +4.43 and −3.96 GPa, which is a bulk modulus of 210 GPa. Each 1% of volume changes a by 0.28%, b by 0.40% and c by 0.25%, and the angles too.", "The integral of the spin density's size, which is 1.01 μB per atom, changes by −0.43% when squeezed and by +0.38% when stretched, so d ln m/d ln V is 0.20. The net moment doesn't change.", "The remaining notes are on the crystal's structure and ground state.", "The crystal's relaxation began in space group Im-3 with 20 atoms in the primitive cell, and didn't keep that symmetry.", "The crystal comes out as a metal with its U, which suits insulators: a U favours moments, and an order of charges or orbitals that would open a gap can be missed."]}, "run_times": {"this_property": ["r²SCAN+U relaxation in a fixed cell, 9 runs (20 atoms, 500 k-points, spin-polarised): from 65 s (4 steps) to 2.5 min (5 steps) on 16 vCPUs (AMD EPYC), summing to 17 min."]}}